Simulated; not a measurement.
{"formula": "Y3Mg3Pd2Ga", "space_group": "P-62m", "property": "electric field gradients and quadrupole couplings", "method": {"name": "r²SCAN", "program": "dft", "known_error": "In our tests on 74 crystals, 83 quadrupole couplings of various elements lay typically 10% from the measured ones, and within 25% four times in five, though small ones can be far off."}, "caution": "Some of these results are doubtful; see the notes after them.", "structure": {"cell": {"a": 7.45, "c": 4.12}, "sites": [["Y", "3f", 0.4159, 0, 0], ["Mg", "3g", 0.7535, 0, 0.5], ["Pd", "2d", "1/3", "2/3", 0.5], ["Ga", "1a", 0, 0, 0]], "relaxed_in": "r²SCAN", "starting_structure": "a calculated one from the Open Quantum Materials Database"}, "values": {"sites": null}, "ground_state": {"method": "r²SCAN", "program": "dft", "energy_above_hull_meV_per_atom": 60, "magnetic_order": "none"}, "notes_on_the_results": {"notes": ["The gradients are for atoms at rest. Vzz is the tensor's principal value of largest size, in 10²¹ V/m², and η its asymmetry. C_Q is the size of eQVzz/h, for ⁶⁹Ga, which has spin 3/2 and Q = +171 mb (Stone, IAEA, INDC(NDS)-0833, 2021). None is given as a value, since a gradient at Ga didn't settle.", "The gradient at Ga didn't settle, since its Vzz of about −0.77 changes by 0.36 on a coarser mesh of k-points.", "Vzz at other sites: Y +4.21, Mg +0.48, Pd +7.49.", "At another element's site that isn't called unsure, a coarser mesh of k-points may change the gradient by up to a quarter, or by 0.04 × 10²¹ V/m² where it is small."]}, "run_times": {"this_property": ["r²SCAN single point with electric field gradients (9 atoms, 2,420 k-points): 12 s on 16 vCPUs (AMD EPYC).", "r²SCAN single point with electric field gradients (9 atoms, 1,296 k-points): 47 s on 4 vCPUs (AMD EPYC).", "Together these used 6.3 vCPU-minutes."]}}